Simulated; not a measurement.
{"formula": "MnOF", "space_group": "R-3m", "property": "band gap and magnetic moments under pressure", "method": {"name": "r²SCAN+U (U = 1.7 eV on Mn), from cells of slightly less and more volume with the shape and atoms relaxed, at 0 K", "program": "dft", "known_error": "In our tests of r²SCAN on nine mostly stiff crystals without moments, the gap's dE/d ln V was on average 1.0 eV from the measured one and its dE/dP 7 meV per GPa, though a soft crystal's error per GPa can be many times that, and those tests say nothing of a magnet's slopes."}, "notes": ["The remaining notes are on the crystal's structure and ground state.", "In our tests on oxides, the gap in r²SCAN with a U missed measured ones by 0.5 eV on average, and was about as often too wide as too narrow.", "r²SCAN+U can choose the wrong magnetic order, or give one to a crystal that really has none."], "caution": "Some of these results are doubtful; see the notes after them.", "values": {"gap_slope_with_pressure_meV_per_GPa": -2.7, "gap_slope_with_log_volume_eV": 0.39, "least_direct_gap_slope_with_log_volume_eV": 0.41, "log_moment_slope_with_log_volume": 0.24, "hydrostatic_bulk_modulus_GPa": 146}, "structure": {"cell": {"a": 3.694, "c": 15.451}, "sites": [["Mn", "6c", 0, 0, 0.2397], ["O", "6c", 0, 0, 0.121], ["F", "6c", 0, 0, 0.3666]], "relaxed_in": "r²SCAN+U (U = 1.7 eV on Mn)", "starting_structure": "a calculated one from the Open Quantum Materials Database"}, "ground_state": {"method": "r²SCAN+U", "program": "dft", "energy_above_hull_meV_per_atom": 235, "band_gap_eV": 0.95, "magnetic_order": "antiferromagnetic"}, "notes_on_the_results": {"notes": ["With 2% less and more volume (steps of 0.02 in ln V), and the shape and atoms relaxed, in the same magnetic order, the pressure changes by +3.07 and −2.76 GPa, which is a bulk modulus of 146 GPa. Each 1% of volume changes a by 0.38% and c by 0.23%.", "The r²SCAN+U gap changes by −9 meV when squeezed and by +7 meV when stretched, so dE/d ln V is 0.39 eV and dE/dP is −2.7 meV per GPa.", "The gap stays direct, so the least direct gap has nearly the same slope.", "The integral of the spin density's size, which is 1.41 μB per atom, changes by −0.49% when squeezed and by +0.49% when stretched, so d ln m/d ln V is 0.24.", "In this method a strain lowers the structure's energy, so it is mechanically unstable, and these results are for it with its symmetry kept.", "A slope of under 1 eV in the volume is within the method's error, so even its sign is unsure.", "The remaining notes are on the crystal's structure and ground state.", "Another structure of this formula, one from the Materials Project in space group Cmmm, lies 222 meV per atom below the crystal."]}, "run_times": {"this_property": ["r²SCAN+U relaxation in a fixed cell, 5 runs (6 atoms, 700 k-points, spin-polarised): from 9 s (3 steps) to 16 s (2 steps) on 16 vCPUs, summing to 54 s.", "r²SCAN+U single point with band energies, 3 runs (6 atoms, 700 k-points, bands at 51 k-points, spin-polarised): 23 to 24 s each on 4 vCPUs (Intel Xeon), summing to 70 s.", "Together these used 19 vCPU-minutes."]}}